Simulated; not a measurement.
{"formula": "PuH2Br6", "space_group": "C2/c", "property": "magnetic ground state among collinear orders", "method": {"name": "r²SCAN+rVV10", "program": "dft", "known_error": "On compounds of Ce, Yb and the actinides in our tests, it told rightly whether a magnet has a net moment or is an antiferromagnet in 29 of 41, and gave moments to 30 of 43 that have no magnetic order."}, "notes": ["The moments are spins alone, and a site's is that within a sphere whose radius is about 0.4 of its atom's shortest bond.", "A label such as Br1 counts that element's sites, in the structure's order.", "The values with spin–orbit coupling rest on a further run, with no atom moved and the spins started along c. All the others leave it out. A small change in an actinide's spin doesn't show that the coupling matters little.", "A partly filled 5f shell has several states in r²SCAN, and a calculation can end in one that is up to 0.1 eV per atom above the lowest, with another gap and another ranking of the magnetic orders.", "The moments on plutonium are the spins alone, without the orbital moment, which opposes the spin and is usually as large or larger. The real moments on plutonium, and their order, may be quite different, or they may vanish.", "r²SCAN puts the filled 5f levels of plutonium too high and the empty ones too low, so the real gap may be much wider than r²SCAN's, as it was by 1.5 to 2 eV in our tests of three dioxides."], "caution": "Some of these results are doubtful; see the notes after them.", "values": {"magnetic_order": "antiferromagnetic", "kind_of_order_is_decided_in_this_method": false, "net_moment_μB_per_formula_unit": 0.0, "site_moments_μB": {"Pu": [3.97, -3.97], "Br1": [0.05, -0.05], "Br2": [0.06, -0.06]}, "with_spin_orbit": {"sizes_of_spin_moments_μB": {"Pu": 3.79}}, "without_it_on_the_same_k_points": {"sizes_of_spin_moments_μB": {"Pu": 3.97}}, "list_of_orders": [{"order": "the ground state's order (spins opposed in none of the Pu–Pu pairs at 4.30 Å and all at 7.70 Å)", "energy_meV_per_magnetic_atom": -0.9}, {"order": "spins opposed in none of the Pu–Pu pairs at 4.30 Å and half at 7.70 Å", "energy_meV_per_magnetic_atom": -0.5}, {"order": "parallel spins", "energy_meV_per_magnetic_atom": 0}, {"order": "spins opposed in half of the Pu–Pu pairs at 4.30 Å and none at 7.70 Å", "energy_meV_per_magnetic_atom": 4.4}, {"order": "spins opposed in all of the Pu–Pu pairs at 4.30 Å and all at 7.70 Å", "energy_meV_per_magnetic_atom": 9.2}]}, "structure": {"cell": {"a": 13.103, "b": 11.801, "c": 6.747, "beta": 97.12}, "sites": [["Pu", "4e", 0, 0.1128, 0.25], ["H", "8f", 0.1214, 0.5238, -0.0411], ["Br", "8f", 0.1189, 0.0715, 0.6198], ["Br", "8f", 0.1275, 0.2605, 0.1186], ["Br", "8f", 0.1293, 0.4065, 0.6348]], "relaxed_in": "r²SCAN+rVV10", "starting_structure": "a calculated one from the Alexandria database"}, "ground_state": {"method": "r²SCAN+rVV10", "program": "dft", "energy_above_hull_meV_per_atom": 36}, "notes_on_the_results": {"notes": ["By their coarse meshes of k-points, the list's energies can be several meV off.", "The magnetic order is undecided, since the lowest states are too close to rank with confidence. One of them has a net moment of 4.0 μB per formula unit, and the values are for another. Spins are parallel out to 6.75 Å, and opposed in all of the Pu–Pu pairs at 7.70 Å and in all at 8.38 Å. The spins form alternating (100) layers, 6.5 Å apart.", "This is the lowest state found from nine collinear starts. The list's distances and energies, per Pu, are from rougher runs with fewer k-points, on the structure relaxed from parallel spins. With the full k-points, and relaxed only where that promised a gain, this state lies 0.9 meV per Pu below parallel spins. Relaxing this order promised next to no gain, so its structure is the one to which the parallel start relaxed. The list leaves out further states, from +4.8 up."]}}